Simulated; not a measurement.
{"formula": "FeCo3", "space_group": "Pm-3m", "property": "magnetocrystalline anisotropy and orbital moments", "method": {"name": "r²SCAN with spin–orbit coupling, by second variation with a local stand-in for r²SCAN's exchange–correlation kernel in the spins' response", "program": "dft", "known_error": "We haven't tested its orbital moments against measurements."}, "notes": ["Orbital moments are means over a site's atoms, within atomic spheres, in second variation, and positive where parallel to the atom's spin.", "The finest k-mesh has 864 points, with 38 empty bands and a smearing of 0.1 eV.", "The remaining notes are on the crystal's structure and ground state.", "r²SCAN puts the magnetic metals Cr, Fe and Co too low in energy beside many of their compounds, so one that has been made can seem unstable, most of all where that element is among its competing phases.", "r²SCAN can give a metal moments that are too large, or that the real one lacks, and can choose the wrong order."], "structure": {"cell": {"a": 3.536}, "sites": [["Fe", "1a", 0, 0, 0], ["Co", "3c", 0, 0.5, 0.5]], "relaxed_in": "r²SCAN", "starting_structure": "a calculated one from the Materials Project"}, "values": {"anisotropy_constant_MJ_per_m3": null, "spin_magnetisation_T": 2.16, "orbital_moments_μB": {"spins along a": {"Fe": 0.046, "Co": 0.071}}}, "ground_state": {"method": "r²SCAN", "program": "dft", "energy_above_hull_meV_per_atom": 97, "magnetic_order": "ferromagnetic"}, "notes_on_the_results": {"notes": ["Spin–orbit coupling is added to the collinear state by second variation. In r²SCAN the spin moments within atomic spheres are Fe 2.92, Co 1.90 μB.", "The crystal and its order are cubic, so to second order in the coupling no direction is favoured. The fourth-order constant that is left isn't calculated. In a metal it is usually some hundredths of a MJ/m³, but can be much more where an atom has a large orbital moment."]}, "run_times": {"this_property": ["r²SCAN single point with force-theorem magnetic anisotropy (4 atoms, 864 k-points, spin-polarised): 15 s on 4 vCPUs (AMD EPYC)."]}}